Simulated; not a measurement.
{"material": "amorphous Al₆₆Si₃₄ oxide", "family": "amorphous high-κ oxides", "design": {"base": "Al", "second": "Si", "second_percent": 34, "third": null, "third_percent": 0, "fourth": null, "fourth_percent": 0, "nitrogen": 0}, "nominal_atomic_percent": {"Al": 24.72, "O": 62.55, "Si": 12.73}, "method": "One cell of this glass, which learned potentials quenched from the melt and DFT then relaxed. One cell's values scatter about the glass's. Springs kept the hot anions from pairing. So fast a quench leaves more disorder than a real glass has, and the composition may really crystallise or unmix. VASP then calculated the cells in r²SCAN+rVV10 at one k-point, without spin. A cell counts as relaxed if no force is over 0.15 eV/Å. A learned potential proposes how the ions follow a strain or a field, and directions in which it slides are pinned. That can leave one cell's modulus a fifth too high. The moduli are Voigt's averages, an upper bound. Neighbours are counted within 1.32 times the cation's usual distance to its three nearest anions, and their means are over the cations. The mean bond length averages each kind of bond's median. The formation energy is from the elements' crystals and molecules, whose runs had their own cutoff and k-meshes, with no correction. The electrons' responses are plain r²SCAN's. The spectrum is of independent electrons on a finer mesh, with the empty bands raised by HSE06's shift. Tauc's line is fitted where α is 30,000 to 200,000 per cm, and no gap is given where it ends well below the cells' lowest transitions. The index is at 633 nm, from ε∞ in a finite field, with that spectrum's dispersion.", "check_against_measurements": {"summary": "Against measurements on dense films and bulk glasses of oxides and oxynitrides, this method's mean error, and its root-mean-square error in a change, were: density 1% low and 5% (45 cases); Young's modulus 18% low and 21% (29 cases); index 1% high and 3% (34 cases); dielectric constant κ 3% low and 37% (76 cases); Tauc gap 13% low and 23% (31 cases, and 1 with no value). Over amorphous materials of all sorts, they were 1% high and 2% for 50 bond lengths, and 1% high and 13% for 53 coordination numbers. No formation energy or thermal conductivity was compared.", "properties": {"density": {"bar": "met", "least_change_taken_as_resolved": "12%"}, "Young's modulus": {"bar": "missed, with an error in a change of 21% (23% among films), against a bar of 11% and 64% for predicting no change", "least_change_taken_as_resolved": "26%"}, "refractive index": {"bar": "missed, with an error in a change of 4.1% among films, against a bar of 3.5% and 19% for predicting no change", "least_change_taken_as_resolved": "7%"}, "dielectric constant κ": {"bar": "missed, with an error in a change of 37% (45% among films), against a bar of 15% and 90% for predicting no change", "least_change_taken_as_resolved": "57%"}, "Tauc gap": {"bar": "missed, with an error in a change of 23%, against a bar of 9% and 39% for predicting no change", "least_change_taken_as_resolved": "26%"}, "mean bond length": {"bar": "missed, with an error in a change of 2.7% among films, against a bar of 2% and 22% for predicting no change", "least_change_taken_as_resolved": "4%"}, "mean coordination number": {"bar": "missed, with an error in a change of 13% (15% among films), against a bar of 10% and 69% for predicting no change", "least_change_taken_as_resolved": "17%"}}}, "atoms_in_the_cell": {"Al": 26, "O": 65, "Si": 13}, "density_g_per_cm3": 2.939, "youngs_modulus_gpa": 128.107, "mean_coordination": 4.385, "mean_bond_length_angstrom": 1.752, "formation_energy_ev_per_atom": -3.081, "static_dielectric_constant": 7.441, "refractive_index": 1.627, "tauc_gap_ev": 5.868, "bulk_modulus_gpa": 105.166, "shear_modulus_gpa": 49.387, "electronic_dielectric_constant": 2.613, "hse06_gap_between_levels_at_gamma_ev": 5.71, "failures": [], "structure_from_the_learned_potential": {"cubic_cell_side_angstrom": 10.602, "positions_angstrom": {"Al": [[3.175, 0.997, 0.414], [4.748, 1.955, 3.031], [0.03, 3.665, 8.169], [1.566, 1.127, 6.889], [5.125, 2.82, 9.258], [0.808, 6.296, 8.379], [4.201, 2.164, 5.944], [7.881, 9.199, 2.205], [10.492, 4.934, 0.441], [7.159, 4.382, 10.484], [2.044, 1.351, 3.475], [3.556, 8.908, 4.991], [7.82, 1.324, 4.322], [8.388, 9.424, 5.297], [5.014, 4.716, 1.531], [6.207, 7.383, 4.116], [8.413, 2.304, 8.896], [7.289, 1.358, 1.199], [2.549, 9.27, 2.422], [5.055, 9.699, 1.946], [7.614, 4.775, 7.18], [4.339, 5.812, 5.441], [6.815, 9.281, 9.893], [9.829, 10.113, 7.783], [9.354, 6.908, 4.053], [4.35, 0.229, 8.072]], "O": [[3.427, 9.316, 8.971], [1.155, 10.101, 7.53], [6.633, 2.232, 8.31], [1.693, 1.03, 10.175], [3.573, 9.583, 6.672], [6.16, 10.225, 8.457], [7.853, 7.799, 4.69], [2.684, 7.549, 0.103], [10.092, 0.92, 1.1], [10.562, 6.3, 5.071], [10.064, 7.291, 8.707], [7.509, 10.246, 0.684], [7.372, 0.192, 5.844], [8.568, 5.825, 2.934], [3.955, 9.716, 3.46], [4.607, 3.834, 5.492], [0.835, 3.84, 4.869], [9.153, 2.145, 5.091], [8.72, 5.342, 0.257], [1.811, 8.746, 5.068], [4.351, 1.275, 9.667], [1.293, 10.271, 3.11], [6.24, 2.181, 4.323], [2.614, 5.762, 5.322], [10.18, 2.248, 9.391], [10.28, 3.52, 1.333], [5.3, 8.79, 0.161], [3.619, 1.625, 4.374], [0.607, 4.836, 9.453], [0.356, 2.068, 3.297], [8.841, 3.811, 8.042], [10.15, 8.364, 3.429], [4.209, 4.127, 8.537], [2.015, 7.455, 7.823], [8.203, 6.363, 7.067], [0.342, 2.368, 6.955], [7.545, 7.916, 9.197], [5.49, 3.609, 0.213], [10.12, 10.203, 9.495], [0.847, 6.073, 1.275], [3.494, 5.448, 1.45], [10.094, 9.989, 5.403], [8.773, 8.871, 7.109], [8.111, 10.27, 3.584], [3.138, 1.596, 7.316], [5.251, 3.668, 2.901], [0.783, 5.031, 7.126], [6.215, 8.545, 2.706], [5.317, 1.037, 6.732], [6.625, 4.947, 8.829], [8.489, 0.795, 7.919], [1.329, 1.221, 5.172], [5.687, 0.854, 1.942], [7.195, 4.112, 5.641], [3.122, 1.813, 2.012], [4.65, 6.767, 9.309], [5.245, 5.977, 6.924], [8.332, 7.81, 1.281], [5.763, 5.629, 4.179], [2.481, 7.591, 2.631], [7.76, 2.6, 10.574], [6.544, 5.629, 1.192], [4.697, 7.623, 4.999], [8.307, 2.019, 2.533], [3.413, 9.971, 1.083]], "Si": [[6.002, 3.917, 4.546], [0.505, 9.324, 4.312], [1.103, 5.294, 5.519], [4.012, 8.086, 9.987], [0.113, 2.408, 5.11], [2.382, 8.972, 7.646], [6.859, 0.744, 7.356], [5.072, 5.488, 8.408], [8.065, 6.262, 1.482], [2.349, 6.566, 1.405], [9.903, 2.206, 2.077], [8.609, 7.516, 8.068], [0.11, 0.907, 10.199]]}}, "structure_relaxed_by_dft": {"cubic_cell_side_angstrom": 10.597, "positions_angstrom": {"Al": [[3.169, 0.997, 0.409], [4.744, 1.955, 3.031], [0.034, 3.664, 8.17], [1.57, 1.136, 6.899], [5.124, 2.815, 9.257], [0.815, 6.289, 8.377], [4.202, 2.173, 5.952], [7.863, 9.208, 2.191], [10.489, 4.929, 0.449], [7.157, 4.382, 10.479], [2.051, 1.354, 3.483], [3.567, 8.92, 4.993], [7.819, 1.319, 4.314], [8.384, 9.412, 5.288], [5.015, 4.718, 1.532], [6.197, 7.384, 4.104], [8.409, 2.305, 8.883], [7.274, 1.365, 1.185], [2.538, 9.273, 2.42], [5.042, 9.701, 1.936], [7.615, 4.77, 7.18], [4.339, 5.815, 5.434], [6.807, 9.276, 9.879], [9.825, 10.115, 7.74], [9.343, 6.895, 4.062], [4.351, 0.226, 8.068]], "O": [[3.425, 9.311, 8.965], [1.161, 10.1, 7.524], [6.629, 2.236, 8.305], [1.694, 1.022, 10.154], [3.589, 9.588, 6.672], [6.158, 10.216, 8.45], [7.842, 7.792, 4.68], [2.669, 7.546, 0.106], [10.097, 0.902, 1.093], [10.545, 6.285, 5.086], [10.061, 7.281, 8.7], [7.497, 10.247, 0.67], [7.365, 0.185, 5.829], [8.575, 5.808, 2.933], [3.949, 9.719, 3.454], [4.607, 3.841, 5.492], [0.838, 3.836, 4.856], [9.146, 2.138, 5.092], [8.721, 5.335, 0.259], [1.822, 8.748, 5.1], [4.354, 1.27, 9.669], [1.29, 10.265, 3.132], [6.243, 2.179, 4.314], [2.615, 5.759, 5.304], [10.173, 2.246, 9.383], [10.286, 3.506, 1.327], [5.295, 8.792, 0.163], [3.622, 1.637, 4.381], [0.607, 4.835, 9.455], [0.352, 2.056, 3.298], [8.845, 3.813, 8.035], [10.156, 8.353, 3.47], [4.205, 4.122, 8.536], [2.02, 7.445, 7.816], [8.191, 6.359, 7.062], [0.344, 2.375, 6.952], [7.536, 7.901, 9.204], [5.489, 3.613, 0.213], [10.107, 10.195, 9.46], [0.839, 6.066, 1.295], [3.496, 5.452, 1.459], [10.092, 9.991, 5.439], [8.75, 8.865, 7.105], [8.127, 10.261, 3.577], [3.144, 1.596, 7.324], [5.252, 3.669, 2.9], [0.801, 5.022, 7.126], [6.207, 8.553, 2.699], [5.316, 1.043, 6.725], [6.623, 4.945, 8.82], [8.484, 0.8, 7.9], [1.337, 1.222, 5.178], [5.681, 0.855, 1.936], [7.196, 4.112, 5.64], [3.119, 1.806, 2.011], [4.643, 6.763, 9.319], [5.221, 5.994, 6.925], [8.342, 7.811, 1.299], [5.762, 5.631, 4.176], [2.484, 7.595, 2.638], [7.758, 2.603, 10.563], [6.544, 5.631, 1.19], [4.696, 7.628, 4.994], [8.301, 2.014, 2.522], [3.4, 9.966, 1.074]], "Si": [[6.004, 3.915, 4.539], [0.513, 9.322, 4.343], [1.106, 5.288, 5.516], [4.001, 8.086, 9.987], [0.113, 2.404, 5.106], [2.382, 8.965, 7.631], [6.856, 0.744, 7.344], [5.065, 5.49, 8.407], [8.068, 6.26, 1.484], [2.343, 6.566, 1.414], [9.901, 2.191, 2.069], [8.6, 7.512, 8.066], [0.109, 0.896, 10.178]]}}, "run_times": ["melt and quench on the learned potential PET-MAD-S 1.6 (with VASP's single points, to correct its pressure), 4 runs (96 to 104 atoms): 2,760 to 6,846 s each on 4 vCPUs (AMD EPYC, Intel Xeon).", "r²SCAN+rVV10 relaxation in VASP, 6 runs (96 to 104 atoms): 166 to 361 s each on 16 vCPUs (AMD EPYC, Intel Xeon).", "r²SCAN response to a field in VASP, 4 runs (96 to 104 atoms): 445 to 1,262 s each on 16 vCPUs (AMD EPYC, Intel Xeon).", "r²SCAN+rVV10 force constants in VASP, 4 runs (96 to 104 atoms): 507 to 585 s each on 16 vCPUs (AMD EPYC).", "r²SCAN+rVV10 elastic constants in VASP, 6 runs (96 to 104 atoms): 587 to 1,052 s each on 16 vCPUs (AMD EPYC, Intel Xeon).", "HSE06 levels in VASP, 4 runs (96 to 104 atoms): 91 to 320 s each on 16 vCPUs (AMD EPYC, Intel Xeon).", "r²SCAN optical spectrum in VASP, 4 runs (96 to 104 atoms): 332 to 677 s each on 16 vCPUs (AMD EPYC).", "melt and quench on the learned potential PET-MAD-S 1.6, 2 runs (96 atoms): 2,805 to 2,963 s each on 4 vCPUs (Intel Xeon)."]}